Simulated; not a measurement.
{"formula": "CsCrP2Se5S2", "space_group": "C2", "property": "altermagnetism and spin splitting", "method": {"name": "r²SCAN+rVV10", "program": "dft", "known_error": "Its classing of a given order agreed with a second analysis for all 137 antiferromagnets in our tests, so it is as sure as the calculated order and structure."}, "notes": ["In the calculated order, spins are opposed in all of the Cr–Cr pairs at 6.64 Å and in none at 6.95 Å. The real crystal's pattern can be another.", "The remaining notes are on the crystal's structure and ground state.", "Without a U, the gap in r²SCAN+rVV10 of a compound with moments on an open d shell can be several times too narrow.", "r²SCAN+rVV10 can choose the wrong magnetic order, or give one to a crystal that really has none."], "values": {"is_altermagnet": false, "largest_spin_moment_within_a_sphere_μB": 2.78}, "structure": {"cell": {"a": 9.039, "b": 9.729, "c": 6.946, "beta": 99.29}, "sites": [["Cs", "2a", 0, 0, 0], ["Cr", "2b", 0, 0.5807, 0.5], ["P", "4c", 0.2013, 0.2395, 0.5767], ["Se", "2b", 0, 0.0944, 0.5], ["Se", "4c", 0.1472, 0.6118, 0.2197], ["Se", "4c", 0.1824, 0.7581, 0.6749], ["S", "4c", 0.1452, 0.4115, 0.7099]], "relaxed_in": "r²SCAN+rVV10", "starting_structure": "a calculated one from the Open Quantum Materials Database"}, "ground_state": {"method": "r²SCAN+rVV10", "program": "dft", "energy_above_hull_meV_per_atom": 0, "magnetic_order": "antiferromagnetic"}, "notes_on_the_results": {"notes": ["It isn't an altermagnet, since a translation takes one spin's atoms to the other's, which makes the two spins' bands the same at every k-point. None of the orders that were searched is one."]}}